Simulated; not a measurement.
{"property": "capture of carriers at a defect's level", "host": "α-quartz SiO₂", "formula": "SiO2", "space_group": "P3_221", "defect": "Ge on a site of Si next to S on a site of O", "symbol": "Ge_Si–S_O", "level": "(+2/+1)", "method": "Every value is calculated by DFT, and not measured, in our plane-wave PAW DFT code. Each is under its method's name: the screened hybrid HSE06; DD-r²SCAN, which is r²SCAN with a share of 1/ε∞ = 0.417 of unscreened exact exchange; the middle-range hybrid HISS; or plain r²SCAN, whose gap is too narrow. The cell has 144 sites, on r²SCAN's lattice, with one mean-value k-point and smooth cutoffs centred on 510 eV (HSE06 and HISS) and 540 eV (DD-r²SCAN and r²SCAN). Each charge's start came from a search of many sites, shapes and spins in r²SCAN and HSE06, on an earlier build. HSE06 relaxed those starts. To find two states that a downhill path joins, one charge's structure is then given the other charge and relaxed. Each method relaxed both states at those spins, and followed each along the line through the minima, with closed shells kept unpolarised. Lower electronic states were searched for at both minima's structures, and not at the other points. The points take a looser SCF tolerance than the default, which moved a test's energy by under 0.2 meV. Where the carrier leaves its orbital on the defect, the difference of the two curves is extended as a straight line. Levels have Kumagai and Oba's correction (Phys. Rev. B 89, 195205), and count from that method's own band edges. The ions beyond the cell are added, as a second vibration that a point charge displaces, to the relaxation energies, Huang–Rhys factors, light, barriers and cross-sections. Cross-sections follow Alkauskas, Yan and Van de Walle (Phys. Rev. B 90, 075202), on each method's anharmonic curves. All take HSE06's electron–phonon coupling with the bands within 26 meV of the edge, uncorrected for the cell's charge, and a point charge's Sommerfeld factor at HSE06's harmonic mean mass. That analysis is by our own code. There is no spin–orbit coupling, dispersion term, vibrational entropy or narrowing of the gap by vibrations.", "lab_check": {"result": "This kind missed most of the marks that were set before it was compared with measurements. Only its levels passed. The figures are HSE06's, mostly for Si, Ge and GaN, and no gate oxide or silicon nitride was checked.", "levels": "Passed in HSE06 and DD-r²SCAN, and missed in the other two. 55 of 57 were found, and missed by 0.13 eV on average (10% of the gap), and by up to 0.67. DD-r²SCAN's missed by 0.13, HISS's by 0.18 and r²SCAN's by 0.28. Differences within a host missed by 0.14 eV, which is 90% of their mean size, though those over 0.2 eV had the right sign in 93% of pairs. The only three in oxides (Ga₂O₃ and ZnO) were all about 0.4 eV too shallow (34 to 71% of their depth). HSE06's gaps of GaN and AlN are 8% too narrow, and the other hybrids' 5 to 16% too wide. Oxides' gaps may be further off.", "relaxation_energies": "Missed. 20 were too large by 0.17 eV on average (53% of the measured mean), as an offset and not a factor, and the other hybrids' were larger still. In GaN about 0.07 eV of that comes from how the measured ones are defined. Changes within a host were good to 28%, and those over 0.1 eV had the right sign in 96% of pairs. Ten phonon energies were 37% too low, largely as they leave out the ions beyond the cell.", "light": "Missed. All 16 energies were too low, by 0.45 eV on average (17%; DD-r²SCAN's missed by 12% and HISS's by 11%) and by up to 1.3 in ZnO, though changes over 0.2 eV within a host all had the right sign. Ten widths in GaN were within 11% on average, but their order was unreliable.", "cross_sections": "Missed badly. 30 of 44 got a value. The 16 that release under three times their relaxation energy were off by a median factor of 10, and by up to 10⁵. The other 14 were off by a median factor of about 6,000, and by up to 10¹⁰ or more, nearly all too low, as were all 7 at attractive centres.", "barriers": "Missed. The cross-sections' own had a value for only 11, which missed by 0.02 eV on average, or as much as their size. Of the 16 classical barriers on the curves, 8 were under 0.1 eV, and the rest were 0.12 to 2.3 eV. So a high barrier or a small cross-section here doesn't show that the real capture is slow."}, "known_error": "A random sample, of 69 levels of 25 defects, was repeated in HSE06 in a cell about twice as large, at one k-point. In gaps over 2 eV the levels moved by 0.3% of the gap on average, the relaxation energies by 1.5% of their mean and the barriers by 5% of theirs. In narrower gaps those were 1.3%, 7% and 27%, the last mostly in a few cases. Cross-sections typically moved under twofold, but at worst by over 10⁵ (in Ge). By the later, fuller set of those repeats, about one in nine distances between the minima, and one in seven Huang–Rhys factors, moved by 10% or more. Searching 26 crossings in all coordinates changed their barriers by about 20% of their mean, and lowered 5 by over 0.1 eV. In a small cell, VASP's HSE06 repeated 172 sums of the two relaxation energies to 0.3% of their mean in the wider gaps, and to 0.5% in the narrower. In one more it ended in another electronic state, and was 55% higher. A barrier that rests on an extended curve is rough. Searching 61 defects again, with three times the random moves, found a lower state at 7 of their 183 stable charges (4%).", "definitions": "Q is the mass-weighted distance along the straight line from the higher charge's minimum (x = 0) to the lower's (x = 1). A charge's relaxation energy is its energy at the other's structure above its own minimum. Its phonon energy is from the cell's curvature along Q about that minimum, and its Huang–Rhys factor counts the phonons in its relaxation. A barrier on the curves is the least classical energy at which the two states meet, with the carrier at its band's edge. Tunnelling or a crossing off the line can make a real activation energy far lower, and a repulsive centre's field adds to it. Marcus's is (released − λ)²/4λ, for the mean relaxation energy λ, where the two are within twofold. A capture is inverted if it releases more than the final charge's relaxation energy. Light's energies are vertical ones, between the level and that band's edge. They're given where they lie in the gap and both charges keep the carrier on the defect, and don't show that it glows. A width is at half height, for a Gaussian. It takes one vibration along the line for all those in the cell, and so is narrower than they would give wherever soft and stiff ones both take part. A cross-section is for direct capture by many phonons alone, into one final structure, and is the coefficient over √(3kT/m), with the density-of-states mass. It leaves out capture through excited or hydrogen-like states, other vibrations, Auger capture and light, so a real one can be far larger. The carrier is taken to be in its band, though many oxides trap holes by themselves. A host's atom between the sites, with an empty site beside it, has sometimes just swung aside by about 1 Å, with its bonds whole. A small v is a vacancy.", "notes_with_values_in_HSE06_unless_they_name_another_method": ["Some of these results are doubtful; see the notes after them."], "band_gap_eV": {"HSE06": 7.82, "DD-r²SCAN": 10.58, "HISS": 8.97, "r²SCAN": 6.61}, "level_above_valence_band_eV": {"HSE06": 2.37, "DD-r²SCAN": 3.97, "HISS": 3.07, "r²SCAN": 1.43}, "distance_between_the_minima_u½Å": {"HSE06": 7.6, "DD-r²SCAN": 9.07, "HISS": 8.57, "r²SCAN": 7.32}, "longest_move_of_an_atom_Å": {"HSE06": 0.46, "DD-r²SCAN": 0.6, "HISS": 0.53, "r²SCAN": 0.45}, "part_of_each_relaxation_energy_from_ions_beyond_the_cell_eV": 0.33, "states": [{"charge": 2, "net_spin_μB": 0, "structure_in_HSE06": "One Ge lies between the sites, with 3 O at 1.69 to 1.92 Å and 1 S at 2.27 Å. One S lies between the sites, with 1 O at 1.60 Å, 1 Ge at 2.27 Å and 1 Si at 2.28 Å. A 4-fold site of Si is empty, 1.34 Å from the Ge and 1.44 Å from the S. A 2-fold site of O is empty, 1.79 Å from the Ge and 1.15 Å from the S. The two empty sites are 1.61 Å apart. Those two atoms are 2.27 Å apart.", "relaxation_energy_eV": {"HSE06": 1.73, "DD-r²SCAN": 2.08, "HISS": 1.99, "r²SCAN": 1.54}, "phonon_energy_meV": {"HSE06": 19, "DD-r²SCAN": 20, "HISS": 20, "r²SCAN": 19}, "Huang_Rhys_factor": {"HSE06": 76.0, "DD-r²SCAN": 89.0, "HISS": 87.0, "r²SCAN": 68.0}}, {"charge": 1, "net_spin_μB": 1, "structure_in_HSE06": "One Ge lies between the sites, with 2 O at 1.74 to 1.76 Å and 1 S at 2.32 Å. One S lies between the sites, with 1 O at 1.62 Å, 1 Si at 2.25 Å and 1 Ge at 2.32 Å. A 2-fold site of O is empty, 1.54 Å from the Ge and 1.46 Å from the S. The two empty sites are 1.61 Å apart. Those two atoms are 2.32 Å apart.", "relaxation_energy_eV": {"HSE06": 2.1, "DD-r²SCAN": 2.38, "HISS": 2.34, "r²SCAN": 1.98}, "phonon_energy_meV": {"HSE06": 16, "DD-r²SCAN": 15, "HISS": 15, "r²SCAN": 16}, "Huang_Rhys_factor": {"HSE06": 120.0, "DD-r²SCAN": 140.0, "HISS": 140.0, "r²SCAN": 110.0}}], "electron_capture": {"reaction": "Ge_Si–S_O(+2) + e⁻ → Ge_Si–S_O(+1)", "centre": "attractive", "energy_released_eV": {"HSE06": 5.46, "DD-r²SCAN": 6.61, "HISS": 5.91, "r²SCAN": 5.18}, "barrier_rests_on_an_extended_curve_in": "HSE06, DD-r²SCAN and r²SCAN", "barrier_on_the_curves_eV": {"DD-r²SCAN": "over 2.5", "HISS": "not found, as too few points count"}, "Marcus's_barrier_eV": {"HSE06": 1.64, "DD-r²SCAN": 2.14, "HISS": 1.61, "r²SCAN": 1.66}, "emitted_light_eV": {"HSE06": 3.36, "DD-r²SCAN": 4.22, "HISS": 3.56, "r²SCAN": 3.2}, "its_width_at_0_K_eV": {"HSE06": 0.62, "DD-r²SCAN": 0.61, "HISS": 0.62, "r²SCAN": 0.61}, "absorbed_light_that_frees_the_carrier_eV": {"HSE06": 7.19, "DD-r²SCAN": 8.69, "HISS": 7.9}, "doubts_on_the_cross_section": "An attractive centre often captures much faster through its hydrogen-like states.", "direct_multiphonon_cross_section_at_300_K_cm²": {"HSE06": "under 1e-24", "DD-r²SCAN": "under 1e-24", "r²SCAN": "under 1e-24"}, "in_HSE06": {"coupling_eV_per_u½Å": 0.022, "coupling_taken_at": "Ge_Si–S_O(+1)", "Sommerfeld_factor_at_300_K": 51.0}}, "hole_capture": {"reaction": "Ge_Si–S_O(+1) + h⁺ → Ge_Si–S_O(+2)", "centre": "repulsive", "energy_released_eV": {"HSE06": 2.37, "DD-r²SCAN": 3.97, "HISS": 3.07, "r²SCAN": 1.43}, "barrier_on_the_curves_eV": {"r²SCAN": 0.0}, "Marcus's_barrier_eV": {"HSE06": 0.03, "DD-r²SCAN": 0.34, "HISS": 0.09, "r²SCAN": 0.02}, "emitted_light_eV": {"HSE06": 0.64, "DD-r²SCAN": 1.89, "HISS": 1.07}, "its_width_at_0_K_eV": {"DD-r²SCAN": 0.54, "HISS": 0.54}, "absorbed_light_that_frees_the_carrier_eV": {"HSE06": 4.46, "DD-r²SCAN": 6.36, "HISS": 5.41, "r²SCAN": 3.41}, "doubts_on_the_cross_section": "The coupling along the line is very weak, as it is where symmetry forbids it, so other vibrations, or a band just past the edge, may carry the capture. In HSE06 the curves cross close to the minimum at which the coupling was taken, where a coupling that is linear in the move vanishes, so the cross-section may be off tenfold or more, mostly by being too small. A point charge overstates the repulsion of so heavy or weakly screened a carrier.", "direct_multiphonon_cross_section_at_300_K_cm²": {"HSE06": "under 1e-24", "DD-r²SCAN": "under 1e-24", "HISS": "under 1e-24"}, "in_HSE06": {"coupling_eV_per_u½Å": 0.0021, "coupling_taken_at": "Ge_Si–S_O(+1)", "Sommerfeld_factor_at_300_K": 4.2e-10}}, "agreement_between_methods": {"the_level_lies": {"in the gap's lower half": "HSE06, DD-r²SCAN, HISS and r²SCAN"}, "the_lower_barrier_on_the_curves_is": {"the hole's": "HSE06, DD-r²SCAN and r²SCAN"}, "the_electron's_capture_is": {"inverted": "HSE06, DD-r²SCAN, HISS and r²SCAN"}, "the_hole's_capture_is": {"inverted": "HSE06, DD-r²SCAN and HISS", "not inverted": "r²SCAN"}, "range_of_λ_among_the_hybrids_as_percent_of_its_mean": 15}, "atoms_in_HSE06": {"orbital_that_takes_the_carrier": "By Löwdin's projections at x = 0.5 and one k-point, which can make like atoms differ, it has 48% on Ge1 (mostly s), 18% on S1 (mostly p), 10% on O4 (mostly p), 6% on O2 (mostly p) and 5% on O3 (mostly p), and 0% on the half of the atoms that is furthest from the defect.", "bonds_and_near_distances_that_change_most_Å_from_+2_to_+1": ["O4–Ge1 1.920 → 2.480", "Si3–O4 1.787 → 1.648", "Si2–O4 1.760 → 1.640", "O2–Ge1 1.692 → 1.742", "O3–Ge1 1.710 → 1.760", "Ge1–S1 2.274 → 2.320"], "columns": "atom | place at x = 0, in Å from the defect's middle | move to x = 1, in Å | moments at x = 0 and 1, in μB | Bader charges likewise", "nearest_atoms": ["Ge1 | 0.07 -0.17 1.23 | -0.01 -0.15 -0.30 | 0.00 0.45 | 2.27 1.75", "S1 | -0.16 -0.17 -1.04 | -0.17 0.18 -0.30 | 0.00 0.17 | 0.26 0.14", "O1 | -1.44 0.80 -1.03 | -0.10 0.27 -0.16 | 0.00 0.04 | -1.39 -1.39", "O2 | -1.04 -1.44 1.30 | -0.31 0.11 -0.33 | 0.00 0.08 | -1.44 -1.47", "O3 | -0.48 1.36 1.73 | 0.01 -0.14 -0.16 | 0.00 0.07 | -1.43 -1.46", "Si1 | 1.78 0.72 -1.83 | -0.06 0.05 -0.01 | 0.00 0.01 | 3.24 3.23", "O4 | 1.59 -0.45 2.37 | 0.17 -0.15 0.34 | 0.00 0.08 | -1.55 -1.65", "Si2 | 2.74 -1.70 1.91 | 0.01 -0.02 0.13 | 0.00 0.02 | 3.33 3.35", "Si3 | 1.74 0.61 3.80 | 0.07 -0.06 0.08 | 0.00 0.01 | 3.33 3.34"]}, "curves_in_HSE06": {"columns": "x | Q in u½Å | the cell's energy in eV above its own minimum, of Ge_Si–S_O(+2) | of Ge_Si–S_O(+1). Brackets mark a point that the curve leaves out, as one charge's electrons are changing their state there or before it, and a dash one that wasn't obtained.", "points": ["-0.79 | -5.98 | 2.641 | –", "-0.62 | -4.68 | 1.440 | –", "-0.44 | -3.31 | 0.637 | –", "-0.27 | -2.05 | 0.218 | (2.930)", "0.00 | 0.00 | 0.000 | 1.764", "0.25 | 1.90 | 0.130 | 0.960", "0.50 | 3.80 | 0.447 | 0.418", "0.75 | 5.70 | 0.878 | 0.104", "1.00 | 7.60 | 1.398 | 0.000", "1.29 | 9.81 | 2.119 | 0.145", "1.59 | 12.06 | 3.030 | 0.616", "1.87 | 14.24 | 4.129 | 1.420", "2.16 | 16.41 | 5.512 | 2.621"]}, "host_crystal": {"primitive_cell_Å": ["4.9192 0.0000 0.0000", "-2.4596 4.2602 0.0000", "0.0000 0.0000 5.4160"], "supercell_matrix": [[-2, 1, 0], [-2, -3, 0], [2, 1, 2]], "nearest_image_Å": 13, "means_over_directions_in_r²SCAN": {"optical_permittivity": 2.4, "static_permittivity": 4.5, "mean_longitudinal_optical_phonon_meV": 124}, "masses_of_one_band_and_valley_in_HSE06": {"electron": {"density_of_states": 0.49, "harmonic_mean": 0.49}, "hole": {"density_of_states": 4.2, "harmonic_mean": 3.0}}}, "notes_on_the_results": {"notes_with_values_in_HSE06_unless_they_name_another_method": ["In Ge_Si–S_O(+2), Ge has left its site.", "In Ge_Si–S_O(+2), S has left its site.", "Ge_Si–S_O(+2) is never the lowest charge (a negative U), by at least 0.29 eV: +3 and +1 are equal at 0.64 eV from the valence band's edge.", "The search for starts, in HSE06 or r²SCAN, met a state well under its own lowest Ge_Si–S_O(+2), at this charge or another, in which the host had rearranged further or another defect had formed. That state wasn't taken as a start.", "This Ge_Si–S_O(+1) lies 2.02 eV above the lowest that was found at that charge, and so is metastable. The level between the two charges' lowest states is at 0.35 eV from the valence band's edge.", "In Ge_Si–S_O(+1), Ge has left its site.", "In Ge_Si–S_O(+1), S has left its site.", "In DD-r²SCAN an atom moves by over 0.6 Å, so one straight vibration describes the change only roughly.", "A level that involves a strongly relaxed state can depend on the cell. "]}, "run_times": ["HSE06 relaxation and search for lower electronic states in our DFT code, 4 runs (144 atoms): 18 to 33 s each on one H100.", "HSE06 in our DFT code: both charges' relaxations, the points of both curves, and the searches for lower electronic states (144 atoms): 122 s on one H100.", "HSE06 relaxation of the perfect supercell, and band edges in the primitive cell, in our DFT code (144 atoms): 15 s on one H200.", "HSE06 electron–phonon couplings with the band edges in our DFT code (144 atoms): 147 s on one H100.", "DD-r²SCAN in our DFT code: both charges' relaxations, the points of both curves, and the searches for lower electronic states (144 atoms): 189 s on one H100.", "DD-r²SCAN relaxation of the perfect supercell, and band edges in the primitive cell, in our DFT code (144 atoms): 14 s on one H200.", "HISS in our DFT code: both charges' relaxations, the points of both curves, and the searches for lower electronic states (144 atoms): 174 s on one H100.", "HISS relaxation of the perfect supercell, and band edges in the primitive cell, in our DFT code (144 atoms): 24 s on one H200.", "r²SCAN in our DFT code: both charges' relaxations, the points of both curves, and the searches for lower electronic states (144 atoms): 569 s on 32 vCPUs (AMD EPYC 9755).", "r²SCAN relaxation of the perfect supercell, and band edges in the primitive cell, in our DFT code (144 atoms): 10 s on 32 vCPUs (AMD EPYC)."]}